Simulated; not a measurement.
{"formula": "As4Se3", "space_group": "R-3m", "property": "lattice thermal conductivity", "of": {"temperature_K": 300}, "method": {"name": "the phonons' Boltzmann equation by relaxation times, with three-phonon and isotope scattering but none by electrons, and wave-like tunnelling between branches, on forces from r²SCAN+rVV10", "program": "The DFT code and phono3py 4.13, with our own scripts for the force constants", "known_error": "In our tests near 300 K, some in PBEsol, crystals that were too anharmonic for this method or had imaginary modes came out at 0.3 to 4 times the measured value."}, "notes": ["An element's sites are numbered in the order in which the structure lists them.", "The supercells' electrons are smeared by 0.2 eV, which weakens any anomaly that comes from the Fermi surface.", "Wavevectors q are in the reciprocal axes of the conventional cell."], "caution": "Some of these results are doubtful; see the notes after them.", "structure": {"cell": {"a": 3.752, "c": 39.502}, "sites": [["As", "6c", 0, 0, 0.1501], ["As", "6c", 0, 0, 0.2891], ["Se", "3a", 0, 0, 0], ["Se", "6c", 0, 0, 0.4146]], "relaxed_in": "r²SCAN+rVV10", "starting_structure": "a calculated one from the Alexandria database"}, "values": {"conductivity_W_per_m_K": null}, "ground_state": {"method": "r²SCAN+rVV10", "program": "dft", "energy_above_hull_meV_per_atom": 34, "magnetic_order": "none"}, "notes_on_the_results": {"notes": ["The conductivity isn't settled, since the fitted force constants give imaginary phonons, among them one of 38i cm⁻¹ at q = (0, 1/2, 1) (in the Brillouin zone of R-3m), moving the atoms mostly along c, with 94% of its kinetic energy on As (94% on As2), so the crystal may be unstable at 0 K in this method, though the error from the fit or the k-points can be as large in a soft mode.", "With the imaginary modes simply left out, phono3py gives 1.5 W/(m K) at 300 K, as a mean over directions, with principal values from 0.35 to 2.1. That is by relaxation times and tunnelling, and without four-phonon scattering. It may be far off, and counts as no value. In our test in DFT, five real crystals with modes of up to 110i cm⁻¹ came out at 0.3 to 1.9 times their measured conductivities.", "In r²SCAN+rVV10 the crystal has no gap, or one of under 0.1 eV. Heat that electrons carry, which is most of a good metal's, is left out, and so is their scattering of phonons. In our test, InAs, InSb and black phosphorus, whose calculated gaps are under 0.1 eV, came within 13% of their measured conductivities. Cu, TiC and θ-TaN came within 15% of the lattice's part in published calculations that have that scattering, but W was 4 times as high. Al was about 2 to 3.5 times as high as published even without it. TiN, HfN, TaC and NbC, which were checked for their high values, were 4 to 9 times as high as published lattice parts.", "Its harmonic spectrum, by frozen waves, leaves it unsettled whether any mode is imaginary. The lowest came out at 42i cm⁻¹ at q = (0, 1/2, 1). This metal's bands cross so steeply that the k-mesh of its ground state shows a gap. In our test on such a metal, KMo₃Se₃, a strongly imaginary mode vanished with three times the k-points along its chains.", "The remaining notes are on the crystal's structure and ground state.", "Another structure of this formula, one from the Materials Project in space group Pnma, made of separate As₄Se₃ molecules, lies 14 meV per atom below the crystal.", "The ground state's bands, in r²SCAN+rVV10, touch or overlap only slightly, and that functional can close a real gap."]}, "run_times": {"this_property": ["Drawing of randomly displaced supercells: 1 s on 4 vCPUs (Intel Xeon).", "r²SCAN+rVV10 single point, 118 runs: from 11 s (21 atoms, 32 k-points) to 95 s (35 atoms, 72 k-points) on 16 vCPUs (AMD EPYC), summing to 51 min.", "phono3py, harmonic phonons, after a fit of force constants to given forces (7 atoms, 1,521 q-points): 10 s on 16 vCPUs (AMD EPYC).", "phono3py, phonon Boltzmann transport by relaxation times with three-phonon scattering, after a fit of force constants to given forces (7 atoms, 1,521 q-points): 93 s on 16 vCPUs (Intel Xeon).", "Together these used 14 vCPU-hours."]}}